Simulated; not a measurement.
{"formula": "BeSnP2", "space_group": "I-42d", "property": "phonon spectrum", "method": {"name": "harmonic phonons by finite displacements in r²SCAN", "program": "Our DFT code for the forces and phonopy 4.13 for the interpolation, with our own scripts for the force constants and sums", "known_error": "In our tests of r²SCAN on insulators without moments, the highest optical frequency at Γ, without any longitudinal shift, was typically 1.3% from the measured one (91 crystals) and the entropy at 298 K 1.2% (62), with nine in ten within about 6 and 4%, but one soft polar mode was 30% too low."}, "notes": ["The force constants are from frozen waves at 4 distinct wavevectors, on a superlattice that is at least 10 Å across.", "The LO–TO splitting is from Born charges and ε∞ found by perturbation theory in our DFT code with r²SCAN.", "The optical frequencies at Γ are without the shift of the longitudinal modes.", "The sums over the modes are given whether or not the crystal survives to each temperature, and leave out anharmonicity and thermal expansion.", "An instability between the calculated wavevectors could be missed, as could a weak one to a uniform strain.", "The Debye temperature is that of a Debye spectrum with the same mean frequency, and can lie far from the usual one, which rests on the sound waves.", "The dispersion's lines are in the reciprocal axes of the conventional cell, and run from Γ up to the wave that doubles the primitive cell. A point with * is interpolated, which is least sure for the lowest branches, and can make a real mode imaginary. At ζ = 0 the longitudinal modes have their shift for that direction.", "Wavevectors q are in the reciprocal axes of the conventional cell.", "The values leave out spin–orbit coupling.", "The remaining notes are on the crystal's structure and ground state.", "The gap in r²SCAN is typically 20 to 30% too narrow, by our tests."], "values": {"has_imaginary_modes": false, "highest_frequency_cm-1": 590, "optical_frequencies_at_gamma_cm-1": [106, 106, 137, 171, 209, 209, 307, 312, 312, 312, 338, 338, 344, 350, 357, 485, 485, 538, 538, 555, 569], "highest_longitudinal_frequency_at_gamma_cm-1": 590, "frequencies_at_zone_boundary_cm-1": {"q = (1/2, 1/2, 0)": [76, 76, 85, 85, 114, 114, 185, 185, 248, 248, 319, 319, 333, 333, 350, 350, 350, 350, 515, 515, 521, 521, 567, 567], "q = (0, 0, 1)": [79, 79, 95, 95, 109, 109, 183, 183, 228, 228, 324, 324, 336, 336, 344, 344, 350, 350, 509, 509, 530, 530, 573, 573], "q = (1/2, 0, 1/2)": [81, 93, 102, 117, 118, 127, 190, 208, 220, 258, 305, 306, 320, 328, 349, 352, 356, 358, 500, 510, 529, 535, 537, 553]}, "dispersion_cm-1": {"(ζ, 0, 0)": {"ζ = 0": [0, 0, 0, 106, 106, 137, 171, 209, 215, 307, 312, 312, 315, 338, 342, 344, 350, 357, 485, 487, 538, 554, 555, 569], "ζ = 1/4*": [51, 62, 78, 108, 116, 129, 170, 210, 215, 294, 303, 318, 321, 330, 339, 350, 352, 358, 491, 495, 536, 539, 553, 560], "ζ = 1/2*": [80, 92, 101, 109, 125, 136, 179, 207, 224, 268, 291, 314, 316, 329, 349, 353, 355, 359, 502, 510, 527, 529, 547, 550], "ζ = 3/4*": [85, 89, 97, 108, 109, 123, 185, 193, 233, 238, 302, 321, 324, 334, 347, 349, 356, 357, 509, 516, 522, 532, 558, 560], "ζ = 1": [79, 79, 95, 95, 109, 109, 183, 183, 228, 228, 324, 324, 336, 336, 344, 344, 350, 350, 509, 509, 530, 530, 573, 573]}, "(ζ, ζ, 0)": {"ζ = 0": [0, 0, 0, 106, 106, 137, 171, 209, 215, 307, 312, 312, 315, 338, 342, 344, 350, 357, 485, 487, 538, 554, 555, 569], "ζ = 1/8*": [34, 41, 63, 105, 113, 132, 170, 211, 213, 298, 306, 318, 322, 332, 340, 342, 354, 360, 489, 489, 536, 550, 551, 565], "ζ = 1/4*": [62, 74, 98, 107, 113, 120, 169, 211, 211, 286, 306, 317, 327, 332, 339, 342, 359, 359, 497, 498, 530, 544, 549, 560], "ζ = 3/8*": [76, 79, 97, 99, 108, 114, 173, 201, 225, 269, 314, 317, 326, 338, 344, 349, 351, 356, 505, 509, 527, 530, 558, 565], "ζ = 1/2": [76, 76, 85, 85, 114, 114, 185, 185, 248, 248, 319, 319, 333, 333, 350, 350, 350, 350, 515, 515, 521, 521, 567, 567]}, "(0, 0, ζ)": {"ζ = 0": [0, 0, 0, 106, 106, 137, 181, 209, 209, 307, 312, 312, 312, 338, 338, 344, 350, 363, 485, 485, 538, 538, 555, 590], "ζ = 1/4*": [28, 28, 44, 105, 105, 134, 181, 205, 205, 302, 314, 314, 315, 336, 338, 338, 357, 362, 488, 488, 538, 538, 556, 589], "ζ = 1/2*": [53, 53, 80, 101, 101, 126, 184, 197, 197, 284, 319, 319, 325, 334, 337, 337, 358, 362, 496, 496, 535, 535, 560, 585], "ζ = 3/4*": [72, 72, 97, 97, 101, 116, 187, 187, 200, 258, 323, 323, 337, 337, 337, 338, 352, 359, 505, 505, 532, 532, 566, 580], "ζ = 1": [79, 79, 95, 95, 109, 109, 183, 183, 228, 228, 324, 324, 336, 336, 344, 344, 350, 350, 509, 509, 530, 530, 573, 573]}}, "density_of_states": {"bin_width_cm-1": 40, "percent_of_modes": [0, 5, 16, 4, 6, 6, 4, 9, 25, 0, 0, 0, 8, 14, 3]}, "mean_frequency_cm-1": 305, "mean_frequency_by_element_cm-1": {"Be": 481, "Sn": 143, "P": 299}, "debye_temperature_of_the_mean_frequency_K": 586, "widest_gap_cm-1": 122, "branch_groups": [{"branches": 6, "range_cm-1": [0, 137], "kinetic_energy_percent": {"Sn": 79, "P": 20}}, {"branches": 12, "range_cm-1": [169, 363], "kinetic_energy_percent": {"P": 82, "Sn": 11}}, {"branches": 6, "range_cm-1": [485, 590], "kinetic_energy_percent": {"Be": 84, "P": 16}}], "zero_point_energy_meV_per_atom": 56.8, "vibrational_free_energy_meV_per_atom": {"50 K": 57, "100 K": 55, "200 K": 44, "298 K": 24, "600 K": -72, "1000 K": -257}, "vibrational_entropy_J_per_K_mol_atoms": {"50 K": 1.8, "100 K": 6.0, "200 K": 14.9, "298 K": 22.4, "600 K": 37.9, "1000 K": 50.2}, "isochoric_heat_capacity_J_per_K_mol_atoms": {"50 K": 3.8, "100 K": 9.0, "200 K": 16.7, "298 K": 20.3, "600 K": 23.6, "1000 K": 24.4}, "isochoric_specific_heat_at_298_K_J_per_g_K": 0.429, "mean_on_site_force_constant_N_per_m": {"Be": 130, "Sn": 201, "P": 184}, "rms_displacement_along_one_axis_at_298_K_Å": {"Be": 0.091, "Sn": 0.08, "P": 0.08}, "rms_displacement_along_one_axis_at_0_K_Å": {"Be": 0.067, "Sn": 0.036, "P": 0.047}, "rms_displacement_by_axis_at_298_K_Å": {"Be": {"c": 0.091, "perpendicular to c": 0.092}, "Sn": {"c": 0.081, "perpendicular to c": 0.08}, "P": {"c": 0.08, "perpendicular to c": 0.08}}}, "structure": {"cell": {"a": 5.408, "c": 10.874}, "sites": [["Be", "4a", 0, 0, 0], ["Sn", "4b", 0, 0, 0.5], ["P", "8d", 0.1986, 0.25, 0.125]], "relaxed_in": "r²SCAN", "starting_structure": "a calculated one from the Materials Project"}, "ground_state": {"method": "r²SCAN", "program": "our DFT code", "energy_above_hull_meV_per_atom": 5, "magnetic_order": "none"}, "repeats": [{"of": "harmonic phonons", "report": ["VASP repeated the harmonic phonons with r²SCAN, on our DFT code's structure, at all its wavevectors. The Born charges and ε∞ are our DFT code's.", "Stability of the harmonic phonons in r²SCAN: no mode is imaginary at the wavevectors that were calculated, and the interpolation finds none between them, though it can miss a weak instability to a uniform strain.", "At Γ the optical modes are at 106 (×2), 137, 170, 208 (×2), 308, 312, 312 (×2), 338 (×2), 343, 350, 356, 483 (×2), 537 (×2), 554 and 567 cm⁻¹. That is without the field of a longitudinal wave, with which the highest is 589 cm⁻¹. No mode elsewhere is higher.", "On the zone's boundary, where a wave doubles the cell, the lowest mode at each point is 76 cm⁻¹ at q = (1/2, 1/2, 0), 79 cm⁻¹ at q = (0, 0, 1) and 80 cm⁻¹ at q = (1/2, 0, 1/2). The softest has 79% of its kinetic energy on Sn and 20% on P. Sn moves furthest. Here q is in the reciprocal axes of the conventional cell.", "Branches, with each element's share of their kinetic energy: 6 from 0 to 137 cm⁻¹ (79% Sn, 20% P); 12 from 168 to 363 cm⁻¹ (82% P, 11% Sn); 6 from 483 to 589 cm⁻¹ (84% Be, 16% P). The widest gap between them spans 120 cm⁻¹. The lowest gap runs from 137 to 168 cm⁻¹, and the frequency of its upper edge is 1.23 times that of its lower edge.", "The mean frequency is 305 cm⁻¹. By element it is 479 for Be, 143 for Sn and 299 for P. At 298 K the root-mean-square displacement along one axis, averaged over all directions, is 0.092 Å for Be, 0.080 Å for Sn and 0.080 Å for P.", "The zero-point energy is 56.7 meV per atom, and the vibrational free energy, with it, is 24 meV per atom at 298 K, −72 at 600 K and −257 at 1000 K. At 298 K the entropy is 22.4 and the heat capacity at constant volume 20.3 J/(K·mol of atoms), which is 82% of 3R. These leave out anharmonicity and thermal expansion.", "For this check both codes moved the atoms by about 0.025 Å, and not the first run's 0.003, so our test by energy that the electrons kept their state is looser. VASP's energy at rest isn't tested, since the codes' energies can't be compared.", "VASP repeated the forces on our DFT code's structure."], "run_times": {"this_calculation": ["Our DFT code, r²SCAN single point, 8 runs (8 atoms, 128 k-points): 13 to 15 s each on 4 vCPUs (AMD EPYC), summing to 1.9 min.", "Our DFT code, r²SCAN single point, 23 runs (16 atoms, 64 k-points): 6 to 12 s each on 16 vCPUs (AMD EPYC), summing to 3.6 min.", "phonopy, phonon spectrum and thermal properties from given force constants (8 atoms): 3 s on 4 vCPUs (AMD EPYC)."]}}], "notes_on_the_results": {"notes": ["The zone's boundary is listed only where a wave doubles the cell. The softest mode there has 79% of its kinetic energy on Sn and 20% on P. Sn moves furthest."]}, "run_times": {"this_property": ["Our DFT code, r²SCAN single point, 9 runs (8 atoms, 128 k-points): 7 to 16 s each on 4 vCPUs (AMD EPYC), summing to 1.9 min.", "Our DFT code, r²SCAN single point, 23 runs (16 atoms, 64 k-points): 6 to 14 s each on 16 vCPUs (AMD EPYC), summing to 3.7 min.", "Our DFT code, r²SCAN DFPT permittivity and Born charges with their ground state (8 atoms, 147 k-points, 8×8×8 k-mesh for the density and further k-points of its own for the field's response): 21 s on 16 vCPUs (AMD EPYC).", "phonopy, phonon spectrum and thermal properties from given force constants (8 atoms): 2 s on 4 vCPUs (Intel Xeon).", "phonopy, phonon density of states from given force constants (8 atoms): 2 s on 4 vCPUs (Intel Xeon).", "phonopy, phonon dispersion from given force constants (8 atoms): 2 s on 4 vCPUs (Intel Xeon).", "Together these used 73 vCPU-minutes."]}}